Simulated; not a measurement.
{"formula": "Na3Ga(HPO4)(PO4)(OH)", "space_group": "C2/m", "property": "effective masses", "method": {"name": "r²SCAN without spin–orbit coupling or phonons, as the bare bands' conductivity masses, averaged over each edge's carriers at 300 K", "program": "The DFT code and BoltzTraP2 26.3.1", "known_error": "We have no test on bands as narrow as its holes', whose masses depend strongly on the functional, and whose real carriers often hop as small polarons, while in our tests the electrons' masses of 12 semiconductors were 8% off HSE06's."}, "notes": ["A carrier's mass is the harmonic mean over directions.", "The distance to the next band is the least at one k-point, among the states within 0.1 eV of the edge.", "A density-of-states mass gives the effective density of states at 300 K, and can lie under the conductivity mass where a band isn't parabolic.", "Values are capped at 50 mₑ. A heavier mass is only rough, and the interpolation's noise can make it far too light.", "Coordinates of k are in the reciprocal axes of the conventional cell.", "The remaining notes are on the crystal's structure and ground state.", "The gap in r²SCAN is typically 20 to 30% too narrow, by our tests."], "structure": {"cell": {"a": 15.384, "b": 7.151, "c": 7.031, "beta": 96.48}, "sites": [["Na", "4e", 0.25, 0.25, 0], ["Na", "4h", 0, 0.2358, 0.5], ["Na", "4i", 0.3873, 0, 0.789], ["Ga", "4f", 0.25, 0.25, 0.5], ["H", "4i", 0.0588, 0, 0.893], ["H", "4i", 0.189, 0, 0.6827], ["P", "4i", 0.1188, 0, 0.2015], ["P", "4i", 0.3799, 0, 0.2743], ["O", "4i", 0.0269, 0, 0.2605], ["O", "4i", 0.117, 0, 0.974], ["O", "4i", 0.2411, 0, 0.6179], ["O", "4i", 0.3332, 0, 0.072], ["O", "4i", 0.4786, 0, 0.2829], ["O", "8j", 0.147, 0.3227, 0.6148], ["O", "8j", 0.17, 0.178, 0.2648]], "relaxed_in": "r²SCAN", "starting_structure": "a calculated one from the Materials Project"}, "values": {"electron_mass_mₑ": 0.5, "electron_masses_by_direction_mₑ": {"along b": 0.48, "at 30° from c": 0.5, "at 10° from [101]": 0.53}, "electron_density_of_states_mass_mₑ": 0.5, "effective_density_of_conduction_states_at_300_K_per_cm3": 8.8e+18, "conduction_bottom_at": "Γ", "distance_to_the_next_conduction_band_eV": 2.18, "hole_mass_mₑ": 38, "hole_masses_by_direction_mₑ": {"along b": 27, "at 8° from the normal to the ab plane": 35, "at 8° from a": "over 50"}, "hole_density_of_states_mass_mₑ": 17, "effective_density_of_valence_states_at_300_K_per_cm3": 1.7e+21, "valence_top_at": "near k = (0, 0.42, 0)", "distance_to_the_next_valence_band_eV": 0.1}, "ground_state": {"method": "r²SCAN", "program": "dft", "energy_above_hull_meV_per_atom": 0, "magnetic_order": "none"}, "notes_on_the_results": {"notes": ["Holes, whose edge lies at a point near k = (0, 0.42, 0): 27.1 mₑ along b, 34.8 at 8° from the normal to the ab plane and 80 at 8° from a, with a harmonic mean of 38.5. Their density-of-states mass, with all bands and valleys, is 16.9 mₑ. At the edge's own wavevector, the next band lies 0.26 eV lower. Among the states within 0.1 eV of the edge, that vertical distance falls to about 0.10 eV."]}, "run_times": {"this_property": ["r²SCAN single point with band energies, 5 runs (34 atoms, 36 k-points): from 11 s (bands at 46 k-points) to 38 s (bands at 320 k-points) on 16 vCPUs (AMD EPYC), summing to 2.1 min.", "r²SCAN single point with band energies (34 atoms, 36 k-points, bands at 1 k-point): 21 s on 4 vCPUs (AMD EPYC).", "BoltzTraP2, band interpolation and Boltzmann transport (34 atoms, 6 bands, 254 irreducible k-points): 3 s on 4 vCPUs (Intel Xeon).", "Together these used 36 vCPU-minutes."]}}